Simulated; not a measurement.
{"formula": "CsAgHfS3", "space_group": "P2_1/m", "property": "orbital make-up of the electronic states", "method": {"name": "r²SCAN+rVV10, with Löwdin's projections of the states", "program": "our DFT code", "known_error": "In our tests on 61 crystals, our DFT code and VASP agreed within 0.05 eV on a centre and 1 point on a share nine times in ten, but another choice of orbitals often changes a share by 10 to 60% of itself, and typically moves a centre by 0.1 eV, or by 0.3 for an early metal's d and 0.7 for a metal's p."}, "notes": ["Our DFT code projects the states on free atoms' orbitals, made orthogonal by Löwdin's method, and our own script averages over energy, so counts and shares are approximate.", "A shell's centre is the mean energy of the middle 80% of its filled states, over all its element's atoms, and its marks are the means around their 10% and 90% points. Its count includes its share of the bonds, so a formally empty shell has one too.", "Energies are from the valence-band top, and states are counted down to −12 eV, or −17 for Cs 5p, Hf 5d and S 3p. A shell may have gaps between its marks, so its centre is a mean and needn't be a level. Weight in a distant band can pull a mark far out, and the centre too.", "The shares of the highest filled and the lowest empty state are means over any states that are degenerate with them. Those within 0.3 eV can differ, since a flatter band nearby can outweigh that state.", "The rest of the states lies in shells that aren't named, such as most elements' outer s, or in no orbital, as between the atoms. Most metals' empty p shells aren't projected on, so their neighbours' counts and shares take in part of that weight.", "The empty d shell of Cs isn't projected on, so the other atoms' shares take in part of that weight.", "These states are calculated without spin–orbit coupling, which would split Cs 5p and Hf 5d.", "The remaining notes are on the crystal's structure and ground state.", "r²SCAN+rVV10 puts Cu's and Ag's filled d levels too high, so such a compound's gap is typically 0.6 to 1.1 eV too narrow, and can close."], "values": {"filled_shells": {"Cs 5p": {"electrons_per_atom": 6.0, "centre_eV": -8.48, "lower_mark_eV": -9.0, "upper_mark_eV": -7.9}, "Ag 4d": {"electrons_per_atom": 9.7, "centre_eV": -4.06, "lower_mark_eV": -5.2, "upper_mark_eV": -1.9}, "Hf 5d": {"electrons_per_atom": 2.6, "centre_eV": null, "lower_mark_eV": null, "upper_mark_eV": -1.7}, "S 3p": {"electrons_per_atom": 4.8, "centre_eV": -2.77, "lower_mark_eV": -4.8, "upper_mark_eV": -1.0}}, "shares_within_0.3_eV_of_the_valence_band_top_percent": {"S 3p": 72, "Ag 4d": 19, "Hf 5d": 8, "the rest": 2}, "shares_within_0.3_eV_of_the_conduction_band_bottom_percent": {"Hf 5d": 71, "S 3p": 12, "Ag 4d": 1, "the rest": 16}, "shares_of_the_highest_filled_state_percent": {"S 3p": 75, "Ag 4d": 18, "Hf 5d": 6, "the rest": 1}, "shares_of_the_lowest_empty_state_percent": {"Hf 5d": 72, "S 3p": 10, "the rest": 18}}, "structure": {"cell": {"a": 8.712, "b": 3.835, "c": 9.879, "beta": 112.92}, "sites": [["Cs", "2e", 0.2464, 0.25, 0.274], ["Ag", "2e", 0.0675, 0.25, 0.6082], ["Hf", "2e", 0.6839, 0.25, 0.1525], ["S", "2e", 0.1316, 0.25, 0.8766], ["S", "2e", 0.5256, 0.25, 0.8689], ["S", "2e", 0.7474, 0.25, 0.4217]], "relaxed_in": "r²SCAN+rVV10", "starting_structure": "a calculated one from the Open Quantum Materials Database"}, "ground_state": {"method": "r²SCAN+rVV10", "program": "our DFT code", "energy_above_hull_meV_per_atom": 0, "magnetic_order": "none"}, "notes_on_the_results": {"notes": ["Part of Hf 5d lies far down, among the s bands, which pull its lower mark down to −11.7 eV, and can pull its centre too, which comes out at −4.11 eV, so neither is given as a value.", "The highest energy at which Cs 5p holds most of the states is −7.86 eV, and the next band begins 2.20 eV above that."]}, "run_times": {"this_property": ["Our DFT code, r²SCAN+rVV10 single point with density of states (12 atoms, 63 k-points, 630-point k-mesh for the density of states): 39 s on 16 vCPUs (Intel Xeon)."]}}